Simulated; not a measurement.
{"material": "amorphous Hf₀.₇Ca₀.₃O₁.₇ on GaN", "family": "amorphous insulators on GaN and silicon carbide", "design": {"channel": "GaN", "host": "Hf", "guest": "Ca", "share": 0.3, "nitrogen": 0}, "what": "one periodic stack of amorphous Hf₀.₇Ca₀.₃O₁.₇ and GaN(0001), with two interfaces", "formula": "Ca12Ga120Hf28H18N120O77", "method": "Quenched from the melt with the learned potential PET-MAD, and partly relaxed in r²SCAN with the channel's inner planes held. The barriers use this stack's line-up, HSE06 edges for the channel, and dielectric-dependent PBE0 edges for the vibrating glass. The channel is two mirrored halves, whose backs are capped with hydrogen and face each other across a gap.", "check_against_measurements": {"summary": "Barriers for holes were compared with 18 photoemission values from three groups, mostly of simple oxides on GaN. A change of insulator within one group's values was 0.63 eV off, against 1.03 eV for predicting no change, but among the metal oxides alone it was hardly better than predicting no change. Barriers for electrons failed the same check (1.6 eV off, no better than no change), and oxynitrides, the interface's own dipole and the other properties are unchecked.", "properties": {"barrier for holes": {"bar": "missed, with an error in a change of 0.63 eV, where 0.5 was allowed and predicting no change gives 1.03", "least_change_taken_as_resolved": "0.65 eV"}}, "failed": {"barrier for electrons": "an error in a change of 1.63 eV, against a bar of 0.50 and 1.60 for predicting no change"}}, "known_limit": "Against 12 measured cases on GaN and SiC, ten of this method's conduction edges were within about 0.8 eV, as often high as low. MgO's was about 3 eV too low, and that of an oxide of Al and Ti 1.5 eV too high. So a change in the barrier for electrons between insulators was no better than predicting none.", "caveats": ["By our own rule, a cell is partly crystallised if its cations' strongest Bragg peak is over half a perfect crystal's. Glassy ones have 0.15 to 0.4 of it, and some lie between.", "The hybrid's gaps of these glasses can miss those of real films by about 2 eV either way. Silica's is 9.9 eV against a measured 8.9 (Afanas'ev and Stesmans, 2000), and MgO's barriers on GaN are 2.3 eV for holes and 0.1 for electrons, against a measured 1.2 and 2.8 (Supardan and colleagues, 2019)."], "against_photoemission": "This very pair wasn't compared. In the check's HfO₂ on GaN, the barrier for holes is 0.31 eV above the median of 2 series of measurements (whose values span 1.3 eV). This design may miss by another amount.", "quench_ps": 13.8, "partly_crystallised": false, "strongest_bragg_peak_of_the_cations": 0.31, "barriers_ev": {"electrons": 1.747, "holes": 1.415}, "r2scan_gap_at_one_k_point_ev": 2.308, "largest_force_left_ev_angstrom": 0.064, "structure_from_learned_potential": {"lattice_angstrom": [[9.567, 5.524, 0.0], [-9.567, 5.524, 0.0], [0.0, 0.0, 47.545]], "sites_fractional": [["Ga", 0.0043, 0.5063, 0.5919], ["Ga", 0.1689, 0.8383, 0.5886], ["Ga", 0.9984, 0.998, 0.59], ["Ga", 0.1714, 0.3308, 0.593], ["Ga", 0.3314, 0.6649, 0.5873], ["Ga", 0.3368, 0.1689, 0.5917], ["Ga", 0.5013, 0.5056, 0.5902], ["Ga", 0.6657, 0.8316, 0.5891], ["Ga", 0.4971, 0.9973, 0.5901], ["Ga", 0.6673, 0.3324, 0.5925], ["Ga", 0.8345, 0.6682, 0.5893], ["Ga", 0.8331, 0.1674, 0.5836], ["N", 0.1662, 0.6683, 0.5755], ["N", 0.3357, 0.0052, 0.5759], ["N", 0.1673, 0.1645, 0.5774], ["N", 0.33, 0.496, 0.5763], ["N", 0.5003, 0.8332, 0.576], ["N", 0.5036, 0.3376, 0.5777], ["N", 0.6678, 0.6671, 0.5757], ["N", 0.8319, 0.0, 0.5759], ["N", 0.6664, 0.1671, 0.5764], ["N", 0.8339, 0.4983, 0.5778], ["N", 0.9999, 0.8344, 0.5759], ["N", 0.004, 0.3355, 0.5789], ["Ga", 0.1663, 0.667, 0.5351], ["Ga", 0.3335, 0.0013, 0.5354], ["Ga", 0.1675, 0.1665, 0.5362], ["Ga", 0.333, 0.4988, 0.5355], ["Ga", 0.5002, 0.8338, 0.5352], ["Ga", 0.5005, 0.3338, 0.5364], ["Ga", 0.6665, 0.666, 0.5352], ["Ga", 0.8332, 0.9985, 0.5346], ["Ga", 0.6649, 0.167, 0.535], ["Ga", 0.8331, 0.4993, 0.5363], ["Ga", 0.0, 0.8334, 0.5353], ["Ga", 0.0031, 0.3359, 0.5358], ["N", 0.0, 0.5, 0.522], ["N", 0.1667, 0.8333, 0.522], ["N", 0.0, 0.0, 0.522], ["N", 0.1667, 0.3333, 0.522], ["N", 0.3333, 0.6667, 0.522], ["N", 0.3333, 0.1667, 0.522], ["N", 0.5, 0.5, 0.522], ["N", 0.6667, 0.8333, 0.522], ["N", 0.5, 0.0, 0.522], ["N", 0.6667, 0.3333, 0.522], ["N", 0.8333, 0.6667, 0.522], ["N", 0.8333, 0.1667, 0.522], ["Ga", 0.0, 0.5, 0.4809], ["Ga", 0.1667, 0.8333, 0.4809], ["Ga", 0.0, 0.0, 0.4809], ["Ga", 0.1667, 0.3333, 0.4809], ["Ga", 0.3333, 0.6667, 0.4809], ["Ga", 0.3333, 0.1667, 0.4809], ["Ga", 0.5, 0.5, 0.4809], ["Ga", 0.6667, 0.8333, 0.4809], ["Ga", 0.5, 0.0, 0.4809], ["Ga", 0.6667, 0.3333, 0.4809], ["Ga", 0.8333, 0.6667, 0.4809], ["Ga", 0.8333, 0.1667, 0.4809], ["N", 0.1667, 0.6667, 0.4674], ["N", 0.3333, 1.0, 0.4674], ["N", 0.1667, 0.1667, 0.4674], ["N", 0.3333, 0.5, 0.4674], ["N", 0.5, 0.8333, 0.4674], ["N", 0.5, 0.3333, 0.4674], ["N", 0.6667, 0.6667, 0.4674], ["N", 0.8333, 1.0, 0.4674], ["N", 0.6667, 0.1667, 0.4674], ["N", 0.8333, 0.5, 0.4674], ["N", 0.0, 0.8333, 0.4674], ["N", 1.0, 0.3333, 0.4674], ["Ga", 0.1667, 0.6667, 0.4262], ["Ga", 0.3333, 1.0, 0.4262], ["Ga", 0.1667, 0.1667, 0.4262], ["Ga", 0.3333, 0.5, 0.4262], ["Ga", 0.5, 0.8333, 0.4262], ["Ga", 0.5, 0.3333, 0.4262], ["Ga", 0.6667, 0.6667, 0.4262], ["Ga", 0.8333, 1.0, 0.4262], ["Ga", 0.6667, 0.1667, 0.4262], ["Ga", 0.8333, 0.5, 0.4262], ["Ga", 0.0, 0.8333, 0.4262], ["Ga", 1.0, 0.3333, 0.4262], ["N", 0.0, 0.5, 0.4128], ["N", 0.1667, 0.8333, 0.4128], ["N", 0.0, 0.0, 0.4128], ["N", 0.1667, 0.3333, 0.4128], ["N", 0.3333, 0.6667, 0.4128], ["N", 0.3333, 0.1667, 0.4128], ["N", 0.5, 0.5, 0.4128], ["N", 0.6667, 0.8333, 0.4128], ["N", 0.5, 0.0, 0.4128], ["N", 0.6667, 0.3333, 0.4128], ["N", 0.8333, 0.6667, 0.4128], ["N", 0.8333, 0.1667, 0.4128], ["Ga", 0.0, 0.5, 0.3716], ["Ga", 0.1667, 0.8333, 0.3716], ["Ga", 0.0, 0.0, 0.3716], ["Ga", 0.1667, 0.3333, 0.3716], ["Ga", 0.3333, 0.6667, 0.3716], ["Ga", 0.3333, 0.1667, 0.3716], ["Ga", 0.5, 0.5, 0.3716], ["Ga", 0.6667, 0.8333, 0.3716], ["Ga", 0.5, 0.0, 0.3716], ["Ga", 0.6667, 0.3333, 0.3716], ["Ga", 0.8333, 0.6667, 0.3716], ["Ga", 0.8333, 0.1667, 0.3716], ["N", 0.1667, 0.6667, 0.3582], ["N", 0.3333, 1.0, 0.3582], ["N", 0.1667, 0.1667, 0.3582], ["N", 0.3333, 0.5, 0.3582], ["N", 0.5, 0.8333, 0.3582], ["N", 0.5, 0.3333, 0.3582], ["N", 0.6667, 0.6667, 0.3582], ["N", 0.8333, 1.0, 0.3582], ["N", 0.6667, 0.1667, 0.3582], ["N", 0.8333, 0.5, 0.3582], ["N", 0.0, 0.8333, 0.3582], ["N", 1.0, 0.3333, 0.3582], ["H", 0.3333, 1.0, 0.3367], ["H", 0.1667, 0.1667, 0.3367], ["H", 0.3333, 0.5, 0.3367], ["H", 0.5, 0.8333, 0.3367], ["H", 0.6667, 0.6667, 0.3367], ["H", 0.6667, 0.1667, 0.3367], ["H", 0.8333, 0.5, 0.3367], ["H", 0.0, 0.8333, 0.3367], ["H", 1.0, 0.3333, 0.3367], ["Ga", 0.0032, 0.5005, 0.0008], ["Ga", 0.1617, 0.8313, 0.0019], ["Ga", 0.9931, 0.9974, 0.0001], ["Ga", 0.1712, 0.3344, 0.999], ["Ga", 0.3376, 0.664, 0.001], ["Ga", 0.3257, 0.1602, 0.9991], ["Ga", 0.5004, 0.4929, 0.0001], ["Ga", 0.6623, 0.837, 0.0012], ["Ga", 0.4944, 0.9985, 0.999], ["Ga", 0.6673, 0.3272, 0.9977], ["Ga", 0.8284, 0.6688, 0.9998], ["Ga", 0.8371, 0.1678, 0.9989], ["N", 0.1696, 0.6668, 0.0133], ["N", 0.3286, 0.9982, 0.0139], ["N", 0.1618, 0.1648, 0.0127], ["N", 0.3349, 0.4965, 0.0139], ["N", 0.4965, 0.8339, 0.0142], ["N", 0.4982, 0.3248, 0.0126], ["N", 0.6612, 0.6659, 0.0133], ["N", 0.832, 0.0014, 0.014], ["N", 0.6677, 0.1628, 0.0127], ["N", 0.8333, 0.5012, 0.0119], ["N", 0.9949, 0.8319, 0.0141], ["N", 0.0034, 0.3336, 0.0132], ["Ga", 0.1674, 0.6667, 0.0547], ["Ga", 0.3335, 0.0004, 0.0546], ["Ga", 0.1663, 0.1667, 0.0542], ["Ga", 0.3335, 0.4992, 0.0547], ["Ga", 0.4997, 0.834, 0.0548], ["Ga", 0.5, 0.3316, 0.054], ["Ga", 0.6658, 0.6665, 0.0545], ["Ga", 0.8336, 0.0008, 0.0547], ["Ga", 0.667, 0.1661, 0.0538], ["Ga", 0.8328, 0.4999, 0.0538], ["Ga", 0.999, 0.8332, 0.0549], ["Ga", 0.0005, 0.3328, 0.0544], ["N", 0.0, 0.5, 0.0681], ["N", 0.1667, 0.8333, 0.0681], ["N", 0.0, 0.0, 0.0681], ["N", 0.1667, 0.3333, 0.0681], ["N", 0.3333, 0.6667, 0.0681], ["N", 0.3333, 0.1667, 0.0681], ["N", 0.5, 0.5, 0.0681], ["N", 0.6667, 0.8333, 0.0681], ["N", 0.5, 0.0, 0.0681], ["N", 0.6667, 0.3333, 0.0681], ["N", 0.8333, 0.6667, 0.0681], ["N", 0.8333, 0.1667, 0.0681], ["Ga", 0.0, 0.5, 0.1092], ["Ga", 0.1667, 0.8333, 0.1092], ["Ga", 0.0, 0.0, 0.1092], ["Ga", 0.1667, 0.3333, 0.1092], ["Ga", 0.3333, 0.6667, 0.1092], ["Ga", 0.3333, 0.1667, 0.1092], ["Ga", 0.5, 0.5, 0.1092], ["Ga", 0.6667, 0.8333, 0.1092], ["Ga", 0.5, 0.0, 0.1092], ["Ga", 0.6667, 0.3333, 0.1092], ["Ga", 0.8333, 0.6667, 0.1092], ["Ga", 0.8333, 0.1667, 0.1092], ["N", 0.1667, 0.6667, 0.1227], ["N", 0.3333, 1.0, 0.1227], ["N", 0.1667, 0.1667, 0.1227], ["N", 0.3333, 0.5, 0.1227], ["N", 0.5, 0.8333, 0.1227], ["N", 0.5, 0.3333, 0.1227], ["N", 0.6667, 0.6667, 0.1227], ["N", 0.8333, 1.0, 0.1227], ["N", 0.6667, 0.1667, 0.1227], ["N", 0.8333, 0.5, 0.1227], ["N", 0.0, 0.8333, 0.1227], ["N", 1.0, 0.3333, 0.1227], ["Ga", 0.1667, 0.6667, 0.1639], ["Ga", 0.3333, 1.0, 0.1639], ["Ga", 0.1667, 0.1667, 0.1639], ["Ga", 0.3333, 0.5, 0.1639], ["Ga", 0.5, 0.8333, 0.1639], ["Ga", 0.5, 0.3333, 0.1639], ["Ga", 0.6667, 0.6667, 0.1639], ["Ga", 0.8333, 1.0, 0.1639], ["Ga", 0.6667, 0.1667, 0.1639], ["Ga", 0.8333, 0.5, 0.1639], ["Ga", 0.0, 0.8333, 0.1639], ["Ga", 1.0, 0.3333, 0.1639], ["N", 0.0, 0.5, 0.1773], ["N", 0.1667, 0.8333, 0.1773], ["N", 0.0, 0.0, 0.1773], ["N", 0.1667, 0.3333, 0.1773], ["N", 0.3333, 0.6667, 0.1773], ["N", 0.3333, 0.1667, 0.1773], ["N", 0.5, 0.5, 0.1773], ["N", 0.6667, 0.8333, 0.1773], ["N", 0.5, 0.0, 0.1773], ["N", 0.6667, 0.3333, 0.1773], ["N", 0.8333, 0.6667, 0.1773], ["N", 0.8333, 0.1667, 0.1773], ["Ga", 0.0, 0.5, 0.2185], ["Ga", 0.1667, 0.8333, 0.2185], ["Ga", 0.0, 0.0, 0.2185], ["Ga", 0.1667, 0.3333, 0.2185], ["Ga", 0.3333, 0.6667, 0.2185], ["Ga", 0.3333, 0.1667, 0.2185], ["Ga", 0.5, 0.5, 0.2185], ["Ga", 0.6667, 0.8333, 0.2185], ["Ga", 0.5, 0.0, 0.2185], ["Ga", 0.6667, 0.3333, 0.2185], ["Ga", 0.8333, 0.6667, 0.2185], ["Ga", 0.8333, 0.1667, 0.2185], ["N", 0.1667, 0.6667, 0.232], ["N", 0.3333, 1.0, 0.232], ["N", 0.1667, 0.1667, 0.232], ["N", 0.3333, 0.5, 0.232], ["N", 0.5, 0.8333, 0.232], ["N", 0.5, 0.3333, 0.232], ["N", 0.6667, 0.6667, 0.232], ["N", 0.8333, 1.0, 0.232], ["N", 0.6667, 0.1667, 0.232], ["N", 0.8333, 0.5, 0.232], ["N", 0.0, 0.8333, 0.232], ["N", 1.0, 0.3333, 0.232], ["H", 0.3333, 1.0, 0.2534], ["H", 0.1667, 0.1667, 0.2534], ["H", 0.3333, 0.5, 0.2534], ["H", 0.5, 0.8333, 0.2534], ["H", 0.6667, 0.6667, 0.2534], ["H", 0.6667, 0.1667, 0.2534], ["H", 0.8333, 0.5, 0.2534], ["H", 0.0, 0.8333, 0.2534], ["H", 1.0, 0.3333, 0.2534], ["O", 0.0705, 0.2141, 0.8867], ["Hf", 0.0629, 0.1394, 0.6589], ["Hf", 0.9324, 0.7274, 0.8725], ["Hf", 0.3898, 0.9654, 0.881], ["Hf", 0.8205, 0.811, 0.6541], ["O", 0.6716, 0.3139, 0.6311], ["O", 0.9207, 0.1679, 0.6718], ["O", 0.6064, 0.3837, 0.8552], ["O", 0.8437, 0.9448, 0.7806], ["O", 0.9951, 0.9372, 0.6786], ["O", 0.1859, 0.304, 0.6312], ["Hf", 0.5105, 0.153, 0.6537], ["O", 0.8722, 0.1889, 0.9595], ["O", 0.3196, 0.3136, 0.844], ["Hf", 0.1048, 0.8608, 0.7016], ["Ca", 0.8506, 0.5251, 0.9403], ["Hf", 0.4412, 0.2434, 0.8273], ["O", 0.7586, 0.6462, 0.6827], ["O", 0.3748, 0.7797, 0.6762], ["Hf", 0.0865, 0.5639, 0.8814], ["O", 0.9237, 0.696, 0.8311], ["O", 0.8061, 0.6809, 0.9608], ["O", 0.7834, 0.6602, 0.7754], ["O", 0.2829, 0.1337, 0.9602], ["O", 0.5876, 0.4892, 0.7342], ["Ca", 0.3581, 0.2056, 0.7151], ["O", 0.7376, 0.3377, 0.7668], ["O", 0.0192, 0.6738, 0.9052], ["O", 0.1961, 0.4973, 0.9092], ["O", 0.4608, 0.6114, 0.8646], ["O", 0.7968, 0.2198, 0.856], ["Hf", 0.674, 0.062, 0.8326], ["O", 0.4987, 0.0092, 0.6276], ["Hf", 0.942, 0.8708, 0.7551], ["O", 0.7578, 0.9494, 0.9065], ["O", 0.9529, 0.7338, 0.729], ["O", 0.5437, 0.4146, 0.8004], ["O", 0.7649, 0.9511, 0.8508], ["O", 0.6633, 0.8155, 0.6277], ["O", 0.3813, 0.1253, 0.7901], ["Hf", 0.7835, 0.8226, 0.9393], ["O", 0.4838, 0.4599, 0.9615], ["Hf", 0.3841, 0.3635, 0.6558], ["Ca", 0.8132, 0.8141, 0.8194], ["Ca", 0.7797, 0.4709, 0.8153], ["O", 0.5873, 0.9599, 0.7349], ["O", 0.2132, 0.761, 0.8638], ["O", 0.9707, 0.9721, 0.9608], ["Hf", 0.2585, 0.9388, 0.7659], ["O", 0.5696, 0.145, 0.8964], ["O", 0.0212, 0.4981, 0.9616], ["Hf", 0.3803, 0.52, 0.9383], ["Hf", 0.0221, 0.3518, 0.9394], ["O", 0.4413, 0.0855, 0.7412], ["O", 0.6122, 0.2044, 0.8179], ["Hf", 0.1886, 0.7077, 0.6488], ["O", 0.3266, 0.6649, 0.6262], ["O", 0.4857, 0.5298, 0.6285], ["O", 0.6794, 0.4495, 0.9069], ["O", 0.2314, 0.2478, 0.6836], ["Hf", 0.135, 0.9679, 0.9402], ["Hf", 0.2433, 0.3865, 0.8721], ["Ca", 0.4886, 0.2606, 0.9359], ["Hf", 0.9305, 0.0175, 0.8801], ["O", 0.5182, 0.6738, 0.7455], ["O", 0.0111, 0.9292, 0.8558], ["O", 0.1918, 0.3607, 0.9586], ["O", 0.0257, 0.5378, 0.63], ["O", 0.0544, 0.6867, 0.6788], ["O", 0.6596, 0.8194, 0.6791], ["O", 0.1369, 0.8232, 0.9629], ["Hf", 0.6172, 0.6574, 0.7091], ["O", 0.7701, 0.8512, 0.7305], ["O", 0.451, 0.5539, 0.6812], ["O", 0.9039, 0.3732, 0.9082], ["O", 0.4607, 0.8478, 0.9043], ["O", 0.3539, 0.0616, 0.8496], ["O", 0.3122, 0.0067, 0.6857], ["Hf", 0.5861, 0.8046, 0.8822], ["O", 0.1838, 0.8479, 0.6266], ["O", 0.1716, 0.4941, 0.851], ["O", 0.6763, 0.8758, 0.963], ["O", 0.6479, 0.0256, 0.7902], ["Ca", 0.3478, 0.7015, 0.8269], ["O", 0.386, 0.3955, 0.9033], ["Hf", 0.6494, 0.869, 0.7641], ["O", 0.9618, 0.8945, 0.9094], ["Ca", 0.8328, 0.5144, 0.6554], ["O", 0.8346, 0.6791, 0.6278], ["O", 0.3679, 0.1981, 0.6303], ["O", 0.5806, 0.6684, 0.9164], ["Ca", 0.1609, 0.8766, 0.8272], ["O", 0.5078, 0.3147, 0.6773], ["Ca", 0.7998, 0.5148, 0.7376], ["Hf", 0.5807, 0.1571, 0.7751], ["O", 0.3619, 0.6563, 0.9622], ["O", 0.5775, 0.7233, 0.7979], ["O", 0.4706, 0.9918, 0.9612], ["Ca", 0.6586, 0.0578, 0.9368], ["O", 0.9003, 0.508, 0.8623], ["O", 0.7405, 0.7029, 0.8723], ["O", 0.9621, 0.9883, 0.6278], ["O", 0.0781, 0.8938, 0.7855], ["Ca", 0.3054, 0.7992, 0.9408], ["Hf", 0.429, 0.936, 0.7078], ["Hf", 0.5789, 0.5657, 0.7742], ["O", 0.2426, 0.8292, 0.7294], ["Ca", 0.7553, 0.0344, 0.6999], ["O", 0.1329, 0.0035, 0.7348], ["Hf", 0.7389, 0.3266, 0.8814], ["Hf", 0.4869, 0.7053, 0.6526], ["O", 0.5898, 0.0918, 0.6853], ["Hf", 0.5731, 0.5117, 0.8825], ["O", 0.2717, 0.9704, 0.9115], ["O", 0.6787, 0.3205, 0.9597], ["O", 0.5086, 0.905, 0.8514], ["O", 0.2937, 0.8302, 0.7942]]}, "structure_after_r2scan": {"lattice_angstrom": [[9.567, 5.524, 0.0], [-9.567, 5.524, 0.0], [0.0, 0.0, 47.545]], "sites_fractional": [["Ga", 0.0053, 0.5065, 0.5922], ["Ga", 0.1701, 0.8389, 0.5892], ["Ga", 0.9999, 0.9994, 0.5902], ["Ga", 0.1731, 0.3314, 0.5931], ["Ga", 0.3326, 0.6653, 0.5877], ["Ga", 0.3383, 0.1696, 0.5918], ["Ga", 0.5027, 0.5063, 0.5903], ["Ga", 0.6669, 0.8325, 0.5892], ["Ga", 0.4985, 0.9979, 0.5903], ["Ga", 0.6688, 0.3327, 0.5924], ["Ga", 0.8355, 0.6687, 0.5895], ["Ga", 0.8339, 0.1679, 0.5839], ["N", 0.1675, 0.6691, 0.5758], ["N", 0.3369, 0.0055, 0.5762], ["N", 0.1688, 0.1653, 0.5776], ["N", 0.3316, 0.4969, 0.5764], ["N", 0.5013, 0.8335, 0.5761], ["N", 0.5049, 0.3383, 0.5778], ["N", 0.6692, 0.6681, 0.5758], ["N", 0.8333, 0.0006, 0.576], ["N", 0.6672, 0.1675, 0.5764], ["N", 0.8353, 0.4991, 0.5779], ["N", 0.0013, 0.8354, 0.5762], ["N", 0.0053, 0.336, 0.579], ["Ga", 0.1665, 0.6672, 0.5353], ["Ga", 0.3336, 0.0013, 0.5357], ["Ga", 0.1677, 0.1666, 0.5364], ["Ga", 0.3331, 0.499, 0.5356], ["Ga", 0.5002, 0.8338, 0.5354], ["Ga", 0.5007, 0.334, 0.5365], ["Ga", 0.6667, 0.6661, 0.5353], ["Ga", 0.8333, 0.9986, 0.5348], ["Ga", 0.6649, 0.167, 0.5351], ["Ga", 0.8333, 0.4996, 0.5364], ["Ga", 0.0003, 0.8335, 0.5355], ["Ga", 0.0033, 0.3361, 0.5359], ["N", 0.0, 0.5, 0.522], ["N", 0.1667, 0.8333, 0.522], ["N", 0.0, 0.0, 0.522], ["N", 0.1667, 0.3333, 0.522], ["N", 0.3333, 0.6667, 0.522], ["N", 0.3333, 0.1667, 0.522], ["N", 0.5, 0.5, 0.522], ["N", 0.6667, 0.8333, 0.522], ["N", 0.5, 0.0, 0.522], ["N", 0.6667, 0.3333, 0.522], ["N", 0.8333, 0.6667, 0.522], ["N", 0.8333, 0.1667, 0.522], ["Ga", 0.0, 0.5, 0.4809], ["Ga", 0.1667, 0.8333, 0.4809], ["Ga", 0.0, 0.0, 0.4809], ["Ga", 0.1667, 0.3333, 0.4809], ["Ga", 0.3333, 0.6667, 0.4809], ["Ga", 0.3333, 0.1667, 0.4809], ["Ga", 0.5, 0.5, 0.4809], ["Ga", 0.6667, 0.8333, 0.4809], ["Ga", 0.5, 0.0, 0.4809], ["Ga", 0.6667, 0.3333, 0.4809], ["Ga", 0.8333, 0.6667, 0.4809], ["Ga", 0.8333, 0.1667, 0.4809], ["N", 0.1667, 0.6667, 0.4674], ["N", 0.3333, 1.0, 0.4674], ["N", 0.1667, 0.1667, 0.4674], ["N", 0.3333, 0.5, 0.4674], ["N", 0.5, 0.8333, 0.4674], ["N", 0.5, 0.3333, 0.4674], ["N", 0.6667, 0.6667, 0.4674], ["N", 0.8333, 1.0, 0.4674], ["N", 0.6667, 0.1667, 0.4674], ["N", 0.8333, 0.5, 0.4674], ["N", 0.0, 0.8333, 0.4674], ["N", 1.0, 0.3333, 0.4674], ["Ga", 0.1667, 0.6667, 0.4262], ["Ga", 0.3333, 1.0, 0.4262], ["Ga", 0.1667, 0.1667, 0.4262], ["Ga", 0.3333, 0.5, 0.4262], ["Ga", 0.5, 0.8333, 0.4262], ["Ga", 0.5, 0.3333, 0.4262], ["Ga", 0.6667, 0.6667, 0.4262], ["Ga", 0.8333, 1.0, 0.4262], ["Ga", 0.6667, 0.1667, 0.4262], ["Ga", 0.8333, 0.5, 0.4262], ["Ga", 0.0, 0.8333, 0.4262], ["Ga", 1.0, 0.3333, 0.4262], ["N", 0.0, 0.5, 0.4128], ["N", 0.1667, 0.8333, 0.4128], ["N", 0.0, 0.0, 0.4128], ["N", 0.1667, 0.3333, 0.4128], ["N", 0.3333, 0.6667, 0.4128], ["N", 0.3333, 0.1667, 0.4128], ["N", 0.5, 0.5, 0.4128], ["N", 0.6667, 0.8333, 0.4128], ["N", 0.5, 0.0, 0.4128], ["N", 0.6667, 0.3333, 0.4128], ["N", 0.8333, 0.6667, 0.4128], ["N", 0.8333, 0.1667, 0.4128], ["Ga", 0.0, 0.5, 0.3716], ["Ga", 0.1667, 0.8333, 0.3716], ["Ga", 0.0, 0.0, 0.3716], ["Ga", 0.1667, 0.3333, 0.3716], ["Ga", 0.3333, 0.6667, 0.3716], ["Ga", 0.3333, 0.1667, 0.3716], ["Ga", 0.5, 0.5, 0.3716], ["Ga", 0.6667, 0.8333, 0.3716], ["Ga", 0.5, 0.0, 0.3716], ["Ga", 0.6667, 0.3333, 0.3716], ["Ga", 0.8333, 0.6667, 0.3716], ["Ga", 0.8333, 0.1667, 0.3716], ["N", 0.1667, 0.6667, 0.3582], ["N", 0.3333, 1.0, 0.3582], ["N", 0.1667, 0.1667, 0.3582], ["N", 0.3333, 0.5, 0.3582], ["N", 0.5, 0.8333, 0.3582], ["N", 0.5, 0.3333, 0.3582], ["N", 0.6667, 0.6667, 0.3582], ["N", 0.8333, 1.0, 0.3582], ["N", 0.6667, 0.1667, 0.3582], ["N", 0.8333, 0.5, 0.3582], ["N", 0.0, 0.8333, 0.3582], ["N", 1.0, 0.3333, 0.3582], ["H", 0.3333, 1.0, 0.3367], ["H", 0.1667, 0.1667, 0.3367], ["H", 0.3333, 0.5, 0.3367], ["H", 0.5, 0.8333, 0.3367], ["H", 0.6667, 0.6667, 0.3367], ["H", 0.6667, 0.1667, 0.3367], ["H", 0.8333, 0.5, 0.3367], ["H", 0.0, 0.8333, 0.3367], ["H", 1.0, 0.3333, 0.3367], ["Ga", 0.0029, 0.5007, 0.0008], ["Ga", 0.1616, 0.8319, 0.0019], ["Ga", 0.9931, 0.9977, 0.0001], ["Ga", 0.1705, 0.3349, 0.999], ["Ga", 0.3377, 0.6645, 0.001], ["Ga", 0.3253, 0.1606, 0.9991], ["Ga", 0.4996, 0.4933, 0.0005], ["Ga", 0.6627, 0.8372, 0.0014], ["Ga", 0.4943, 0.9984, 0.9992], ["Ga", 0.6664, 0.3275, 0.998], ["Ga", 0.8282, 0.6692, 0.9999], ["Ga", 0.8366, 0.168, 0.999], ["N", 0.1695, 0.6673, 0.0133], ["N", 0.3285, 0.9987, 0.014], ["N", 0.1618, 0.1655, 0.0127], ["N", 0.3344, 0.4969, 0.014], ["N", 0.4968, 0.834, 0.0143], ["N", 0.4975, 0.3252, 0.0128], ["N", 0.6613, 0.6663, 0.0134], ["N", 0.8323, 0.0021, 0.0141], ["N", 0.6677, 0.1631, 0.0127], ["N", 0.8333, 0.5017, 0.012], ["N", 0.9949, 0.8323, 0.0142], ["N", 0.0031, 0.334, 0.0132], ["Ga", 0.1674, 0.6669, 0.0546], ["Ga", 0.3334, 0.0005, 0.0546], ["Ga", 0.1662, 0.1668, 0.0541], ["Ga", 0.3333, 0.4993, 0.0547], ["Ga", 0.4997, 0.834, 0.0548], ["Ga", 0.4997, 0.3315, 0.054], ["Ga", 0.6658, 0.6666, 0.0545], ["Ga", 0.8336, 0.001, 0.0547], ["Ga", 0.667, 0.1661, 0.0538], ["Ga", 0.8328, 0.5001, 0.0538], ["Ga", 0.9989, 0.8333, 0.0549], ["Ga", 0.0005, 0.3328, 0.0543], ["N", 0.0, 0.5, 0.0681], ["N", 0.1667, 0.8333, 0.0681], ["N", 0.0, 0.0, 0.0681], ["N", 0.1667, 0.3333, 0.0681], ["N", 0.3333, 0.6667, 0.0681], ["N", 0.3333, 0.1667, 0.0681], ["N", 0.5, 0.5, 0.0681], ["N", 0.6667, 0.8333, 0.0681], ["N", 0.5, 0.0, 0.0681], ["N", 0.6667, 0.3333, 0.0681], ["N", 0.8333, 0.6667, 0.0681], ["N", 0.8333, 0.1667, 0.0681], ["Ga", 0.0, 0.5, 0.1092], ["Ga", 0.1667, 0.8333, 0.1092], ["Ga", 0.0, 0.0, 0.1092], ["Ga", 0.1667, 0.3333, 0.1092], ["Ga", 0.3333, 0.6667, 0.1092], ["Ga", 0.3333, 0.1667, 0.1092], ["Ga", 0.5, 0.5, 0.1092], ["Ga", 0.6667, 0.8333, 0.1092], ["Ga", 0.5, 0.0, 0.1092], ["Ga", 0.6667, 0.3333, 0.1092], ["Ga", 0.8333, 0.6667, 0.1092], ["Ga", 0.8333, 0.1667, 0.1092], ["N", 0.1667, 0.6667, 0.1227], ["N", 0.3333, 1.0, 0.1227], ["N", 0.1667, 0.1667, 0.1227], ["N", 0.3333, 0.5, 0.1227], ["N", 0.5, 0.8333, 0.1227], ["N", 0.5, 0.3333, 0.1227], ["N", 0.6667, 0.6667, 0.1227], ["N", 0.8333, 1.0, 0.1227], ["N", 0.6667, 0.1667, 0.1227], ["N", 0.8333, 0.5, 0.1227], ["N", 0.0, 0.8333, 0.1227], ["N", 1.0, 0.3333, 0.1227], ["Ga", 0.1667, 0.6667, 0.1639], ["Ga", 0.3333, 1.0, 0.1639], ["Ga", 0.1667, 0.1667, 0.1639], ["Ga", 0.3333, 0.5, 0.1639], ["Ga", 0.5, 0.8333, 0.1639], ["Ga", 0.5, 0.3333, 0.1639], ["Ga", 0.6667, 0.6667, 0.1639], ["Ga", 0.8333, 1.0, 0.1639], ["Ga", 0.6667, 0.1667, 0.1639], ["Ga", 0.8333, 0.5, 0.1639], ["Ga", 0.0, 0.8333, 0.1639], ["Ga", 1.0, 0.3333, 0.1639], ["N", 0.0, 0.5, 0.1773], ["N", 0.1667, 0.8333, 0.1773], ["N", 0.0, 0.0, 0.1773], ["N", 0.1667, 0.3333, 0.1773], ["N", 0.3333, 0.6667, 0.1773], ["N", 0.3333, 0.1667, 0.1773], ["N", 0.5, 0.5, 0.1773], ["N", 0.6667, 0.8333, 0.1773], ["N", 0.5, 0.0, 0.1773], ["N", 0.6667, 0.3333, 0.1773], ["N", 0.8333, 0.6667, 0.1773], ["N", 0.8333, 0.1667, 0.1773], ["Ga", 0.0, 0.5, 0.2185], ["Ga", 0.1667, 0.8333, 0.2185], ["Ga", 0.0, 0.0, 0.2185], ["Ga", 0.1667, 0.3333, 0.2185], ["Ga", 0.3333, 0.6667, 0.2185], ["Ga", 0.3333, 0.1667, 0.2185], ["Ga", 0.5, 0.5, 0.2185], ["Ga", 0.6667, 0.8333, 0.2185], ["Ga", 0.5, 0.0, 0.2185], ["Ga", 0.6667, 0.3333, 0.2185], ["Ga", 0.8333, 0.6667, 0.2185], ["Ga", 0.8333, 0.1667, 0.2185], ["N", 0.1667, 0.6667, 0.232], ["N", 0.3333, 1.0, 0.232], ["N", 0.1667, 0.1667, 0.232], ["N", 0.3333, 0.5, 0.232], ["N", 0.5, 0.8333, 0.232], ["N", 0.5, 0.3333, 0.232], ["N", 0.6667, 0.6667, 0.232], ["N", 0.8333, 1.0, 0.232], ["N", 0.6667, 0.1667, 0.232], ["N", 0.8333, 0.5, 0.232], ["N", 0.0, 0.8333, 0.232], ["N", 1.0, 0.3333, 0.232], ["H", 0.3333, 1.0, 0.2534], ["H", 0.1667, 0.1667, 0.2534], ["H", 0.3333, 0.5, 0.2534], ["H", 0.5, 0.8333, 0.2534], ["H", 0.6667, 0.6667, 0.2534], ["H", 0.6667, 0.1667, 0.2534], ["H", 0.8333, 0.5, 0.2534], ["H", 0.0, 0.8333, 0.2534], ["H", 1.0, 0.3333, 0.2534], ["O", 0.0705, 0.214, 0.8874], ["Hf", 0.0688, 0.1427, 0.6595], ["Hf", 0.9318, 0.7278, 0.8729], ["Hf", 0.39, 0.9661, 0.8812], ["Hf", 0.8254, 0.8137, 0.654], ["O", 0.6754, 0.3147, 0.631], ["O", 0.9305, 0.1747, 0.6734], ["O", 0.6063, 0.3822, 0.8555], ["O", 0.8492, 0.9536, 0.7803], ["O", 0.0002, 0.9406, 0.6788], ["O", 0.1899, 0.3061, 0.6313], ["Hf", 0.5137, 0.1538, 0.6535], ["O", 0.8699, 0.1894, 0.9597], ["O", 0.3238, 0.3172, 0.8454], ["Hf", 0.1107, 0.8651, 0.7017], ["Ca", 0.8478, 0.5232, 0.9402], ["Hf", 0.4413, 0.2445, 0.8278], ["O", 0.7675, 0.6513, 0.6828], ["O", 0.3773, 0.7793, 0.6764], ["Hf", 0.0838, 0.5624, 0.8816], ["O", 0.93, 0.6991, 0.8315], ["O", 0.8047, 0.6797, 0.961], ["O", 0.7886, 0.664, 0.7768], ["O", 0.2826, 0.1325, 0.9604], ["O", 0.6016, 0.4942, 0.7347], ["Ca", 0.3683, 0.2104, 0.7153], ["O", 0.7456, 0.3473, 0.7696], ["O", 0.0184, 0.6735, 0.9056], ["O", 0.1945, 0.4981, 0.9096], ["O", 0.456, 0.61, 0.8657], ["O", 0.7913, 0.2119, 0.857], ["Hf", 0.6751, 0.0588, 0.8319], ["O", 0.501, 0.0081, 0.6279], ["Hf", 0.9517, 0.8841, 0.7548], ["O", 0.7575, 0.9481, 0.9066], ["O", 0.962, 0.7431, 0.73], ["O", 0.5451, 0.4167, 0.8009], ["O", 0.7662, 0.95, 0.8506], ["O", 0.6666, 0.8181, 0.6277], ["O", 0.3817, 0.1282, 0.7907], ["Hf", 0.7822, 0.8207, 0.9391], ["O", 0.4811, 0.4611, 0.9621], ["Hf", 0.389, 0.3655, 0.6559], ["Ca", 0.8236, 0.8204, 0.8186], ["Ca", 0.7825, 0.4755, 0.8156], ["O", 0.5864, 0.9499, 0.7332], ["O", 0.2146, 0.7616, 0.8646], ["O", 0.9705, 0.9707, 0.9611], ["Hf", 0.2628, 0.9427, 0.7662], ["O", 0.5668, 0.1464, 0.8975], ["O", 0.0189, 0.4964, 0.9617], ["Hf", 0.3802, 0.5209, 0.9384], ["Hf", 0.0203, 0.3511, 0.9394], ["O", 0.4497, 0.0885, 0.742], ["O", 0.6105, 0.2019, 0.8191], ["Hf", 0.1906, 0.7071, 0.6489], ["O", 0.3294, 0.6653, 0.6264], ["O", 0.4897, 0.5318, 0.6286], ["O", 0.6766, 0.4494, 0.9071], ["O", 0.2382, 0.25, 0.6839], ["Hf", 0.1345, 0.9674, 0.9402], ["Hf", 0.2425, 0.388, 0.8728], ["Ca", 0.4875, 0.2604, 0.9354], ["Hf", 0.9302, 0.0181, 0.8802], ["O", 0.5232, 0.6723, 0.7455], ["O", 0.0123, 0.9302, 0.8565], ["O", 0.1893, 0.3604, 0.959], ["O", 0.0273, 0.538, 0.6303], ["O", 0.0609, 0.6899, 0.6796], ["O", 0.6644, 0.8196, 0.6791], ["O", 0.1365, 0.8238, 0.963], ["Hf", 0.6239, 0.658, 0.7091], ["O", 0.7746, 0.8518, 0.7305], ["O", 0.4563, 0.555, 0.6815], ["O", 0.9015, 0.373, 0.9084], ["O", 0.464, 0.8506, 0.9047], ["O", 0.3526, 0.0638, 0.8505], ["O", 0.3172, 0.0109, 0.686], ["Hf", 0.5862, 0.804, 0.8819], ["O", 0.1849, 0.8479, 0.6272], ["O", 0.1683, 0.4927, 0.8513], ["O", 0.6767, 0.8736, 0.9633], ["O", 0.6492, 0.0301, 0.789], ["Ca", 0.3443, 0.7013, 0.8272], ["O", 0.3844, 0.3954, 0.904], ["Hf", 0.6531, 0.8704, 0.7636], ["O", 0.9605, 0.8935, 0.9096], ["Ca", 0.8344, 0.5158, 0.6559], ["O", 0.837, 0.68, 0.6279], ["O", 0.3701, 0.198, 0.6305], ["O", 0.5803, 0.6682, 0.9168], ["Ca", 0.1622, 0.8791, 0.8275], ["O", 0.5146, 0.3182, 0.677], ["Ca", 0.8157, 0.5253, 0.7399], ["Hf", 0.5847, 0.1662, 0.7763], ["O", 0.3599, 0.656, 0.9624], ["O", 0.5847, 0.7282, 0.7979], ["O", 0.4695, 0.9882, 0.9616], ["Ca", 0.6555, 0.0534, 0.9363], ["O", 0.8978, 0.5074, 0.8626], ["O", 0.7381, 0.7001, 0.8723], ["O", 0.9657, 0.9919, 0.6281], ["O", 0.0815, 0.8986, 0.7858], ["Ca", 0.3027, 0.797, 0.9403], ["Hf", 0.4322, 0.9355, 0.7075], ["Hf", 0.585, 0.5686, 0.7745], ["O", 0.2477, 0.8337, 0.7297], ["Ca", 0.7576, 0.0346, 0.6993], ["O", 0.1416, 0.0125, 0.735], ["Hf", 0.7365, 0.3245, 0.8814], ["Hf", 0.4908, 0.7064, 0.6528], ["O", 0.5931, 0.0928, 0.6851], ["Hf", 0.5706, 0.5092, 0.8823], ["O", 0.2707, 0.9677, 0.9118], ["O", 0.6752, 0.3211, 0.9602], ["O", 0.5099, 0.906, 0.8514], ["O", 0.2946, 0.8328, 0.7949]]}, "definitions": "The barrier for holes is the channel's valence edge less the insulator's, and that for electrons is the insulator's conduction edge less the channel's. By our own rule, the glass's valence edge passes over one filled level for every 20 anions, which in oxides usually puts it 0.2 to 0.7 eV under the highest, and with nitrogen can put it further. Its conduction edge passes over up to as many empty levels that are spread over fewer than ten atoms.", "run_times": ["r²SCAN and HSE06 on the channel's crystal (4 atoms): 11 s on 16 vCPUs (Intel Xeon).", "melt, quench and vibrations of the glass with PET-MAD, 6 runs (100 atoms): 1,491 to 6,026 s each on 4 vCPUs (AMD EPYC).", "r²SCAN relaxation of the glass in the DFT code, 6 runs (100 atoms): 121 to 696 s each on 16 vCPUs (AMD EPYC).", "levels of the glass in the DFT code, once with HSE06 and twice with dielectric-dependent PBE0, 6 runs (100 atoms): 595 to 1,280 s each on 16 vCPUs (AMD EPYC, Intel Xeon).", "melt and quench of the insulator on the channel with PET-MAD, 10 runs (285 atoms): 694 to 2,800 s each on 16 vCPUs (AMD EPYC, Intel Xeon).", "r²SCAN relaxation of the stack in the DFT code, 10 runs (375 atoms): 449 to 1,456 s each on 16 vCPUs (AMD EPYC, Intel Xeon)."]}